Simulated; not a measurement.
{"formula": "LaSbO4", "space_group": "P2_1/c", "property": "point defect", "of": {"defect": "interstitial La"}, "method": {"name": "r²SCAN supercell at one k-point, searched from several starting structures in PBEsol, corrected for its size, and set against HSE06's band edges", "program": "VASP 6.6.1, with our DFT code for the band edges and the permittivity, and pydefect 0.10.1 for the correction", "known_error": "This sort of defect wasn't checked systematically, but donors' levels deeper than 0.1 eV were 0.4 eV from measured ones on average, and anion vacancies' 0.6 eV; formation energies were 0.5 eV off for Schottky and Frenkel pairs, nearly all in halides, and a like calculation of neutral oxygen vacancies was 0.8 eV off."}, "notes": ["Charges from +3 to +1 were calculated, in a supercell of 96 atoms whose images lie 10.8 Å apart. There, at one mean-value k-point, away from Γ, VASP relaxed eight defect structures with PBEsol, and then, with r²SCAN, the best at each charge that the defect held. A relaxation stops, often at its first step in the second functional, once it is predicted to gain under 4 meV more in the first or 8 meV in the second, and that gain is counted. One that runs out of steps may have up to 50 meV left. The size correction (after Kumagai and Oba) uses a static permittivity of 12.4 to 18.3 by axis.", "Where La has a partly filled d or f shell, its levels are less sure, since r²SCAN misplaces such a shell.", "The remaining notes are on the crystal's structure and ground state.", "The gap in r²SCAN is typically 20 to 30% too narrow, by our tests."], "caution": "Some of these results are doubtful; see the notes after them.", "structure": {"cell": {"a": 5.421, "b": 5.095, "c": 13.672, "beta": 109.52}, "sites": [["La", "4e", 0.1553, 0.1994, 0.1638], ["Sb", "4e", 0.4189, 0.2485, 0.4306], ["O", "4e", 0.0877, 0.1244, 0.333], ["O", "4e", 0.2563, 0.5638, 0.4722], ["O", "4e", 0.3632, 0.0714, 0.5552], ["O", "4e", 0.4948, 0.1045, 0.8136]], "relaxed_in": "r²SCAN", "starting_structure": "a calculated one from the Materials Project"}, "values": {"host_band_gap_eV": 4.96, "stable_charges": null, "transition_levels": [{"charges": "+3/+2", "above_valence_band_eV": null, "below_conduction_band_eV": null}, {"charges": "+2/+1", "above_valence_band_eV": null, "below_conduction_band_eV": null}, {"charges": "+1/0", "above_valence_band_eV": null, "below_conduction_band_eV": null}], "formation_energy_with_fermi_level_at_valence_band_top_eV": {"+3": -4.55, "+2": null, "+1": 2.59, "0": null}, "formation_energy_with_fermi_level_in_mid_gap_eV": null, "growth_for_these_energies": {"favours_the_defect": "most", "chemical_potentials_from_elements_at_0_K_eV": {"La": -6.38}, "in_equilibrium_with": ["solid La₃SbO₇ from the Materials Project", "solid La₃Sb₅O₁₂ from the Materials Project"]}, "opposite_growth": {"chemical_potentials_from_elements_at_0_K_eV": {"La": -8.49}, "in_equilibrium_with": ["O₂ gas at 1000 K and 1 bar", "solid LaSb₃O₉ from the Materials Project"], "adds_to_formation_energy_eV": 2.11}, "unpaired_electrons": {"+3": 0, "+2": 1, "+1": 0}}, "ground_state": {"method": "r²SCAN", "program": "our DFT code", "energy_above_hull_meV_per_atom": 0, "magnetic_order": "none"}, "notes_on_the_results": {"notes": ["Aligned by the mean electrostatic potential, HSE06's valence-band top lies 0.78 eV below r²SCAN's, and its conduction-band bottom 0.34 eV above r²SCAN's, whose gap is 3.84 eV with the supercell's settings. These values leave out spin–orbit coupling, which hardly changes the ground state's gap. Unless it is said below, a deep level stays put while those edges move, so its depth changes by that edge's shift.", "The charges' crossing (+3/+1) lies 3.57 eV above the valence-band top. The level (+1/0) isn't settled: at a charge of 0, its electron might trap itself in so polar a crystal, and no distortion that would trap it was calculated. It isn't known whether the defect can turn negative.", "At a charge of +3, it has 5 O at 2.20 to 2.63 Å, and one La atom has moved 0.8 Å away from it. At a charge of +1, it has 5 O at 2.21 to 2.59 Å, and one La atom has moved 0.8 Å away from it. At a charge of +2 the defect has the localised electron. 32% of its orbital is on one Sb, with 49% in all on four O nearby. The Sb's 6 bonds to O, of 1.93 to 2.12 Å, lengthen by between 0.00 and 0.78 Å. The Sb moves 0.21 Å relative to those neighbours. A bond breaks between one O and one Sb, which part from 2.12 to 2.90 Å.", "From its element at 0 K, whatever else that would form, it costs 6.38 eV less.", "The following capture's numbers are only for information, and aren't settled, since the energy of one of its two charges isn't. At a charge of +2 the defect can capture a hole from the valence-band top, which frees 3.36 eV. The atoms then move, by 5.2 amu^½ Å in mass-weighted distance, and give 1.76 eV to phonons, so the emission peaks at 1.60 eV. Of that relaxation, 0.32 eV is the correction for the cell's size, mostly for the ions' polarisation beyond it. The motion and its forces are only those within the cell. By the forces that set off that motion, the phonons' mean energy is 52 meV, and so the Huang–Rhys factor is 34. That makes the band 0.71 eV wide at half its height in the cold, and 0.81 eV at 300 K. The two states' parabolas cross 0.36 eV up, which is the classical barrier to capture without light. Any error in HSE06's gap passes into these energies.", "These further numbers aren't settled. With a calculated band mass of 0.54 free-electron masses, a hydrogen-like model would bind the electron at a charge of 0 by roughly 0.033 eV.", "At a charge of +2 the electron is loosely trapped. In our tests such ones came out up to 1.1 eV deeper than in HSE06, so that charge's energy and levels aren't settled. That charge may be the lowest in mid-gap, so the energy there isn't settled.", "These numbers aren't settled, and are only for information. The charges that came out stable are +3, +2, +1 and 0. With the Fermi level at the valence-band top, the formation energy came out at −1.19 eV at a charge of +2 and 7.52 eV or less at 0. A bound isn't a run's energy, but that of the next charge with a weakly bound carrier added. A localised carrier's energy is from an orbital of the distorted cell without it, and moves with its band edge from r²SCAN to HSE06. Counted from the valence-band top, the runs put the level (+3/+2) at 3.36 eV and the level (+2/+1) at 3.78 eV. In mid-gap the formation energy came out at 2.89 eV.", "O₂ is taken as no richer than at 1000 K and 1 bar, and all else is at 0 K. With the Fermi level less than 1.52 eV above the valence-band top its energy is below zero, so it would form until it had pushed the Fermi level back.", "The size correction reaches 1.7 eV, so the energy at a charge of +3 is less sure. Only its likeliest places were calculated, so a lower one may have been missed. Only the nearest neighbours are listed, so longer bonds may be left out. HSE06 often makes so wide a gap too narrow, by a few tenths of an eV or, in the widest, by over 2 eV, so levels may lie further from one edge or both than is given, and one just inside the true gap may be missed. The edges' error also passes into the formation energies of charged states, and of those with a shallow or localised carrier.", "The remaining notes are on the crystal's structure and ground state.", "Only estimates put some other structures of this formula higher, so one may still be lower. They rest partly on a stored DFT result in ABINIT's r²SCAN, shifted by a fit to the scale of our DFT code's r²SCAN, and partly on a structure that a learned potential relaxed, and DFT didn't."]}, "run_times": {"this_property": ["Our DFT code, r²SCAN single point (24 atoms, 32 k-points): 17 s on 4 vCPUs (AMD EPYC).", "Our DFT code, HSE06 single point (24 atoms, 18 k-points): 1.7 min on 16 vCPUs (AMD EPYC).", "Our DFT code, r²SCAN single point with band energies (24 atoms, 60 k-points, bands at 4 k-points): 11 s on 16 vCPUs (AMD EPYC).", "Our DFT code, r²SCAN DFPT Γ-point phonons, permittivity and Born charges with their ground state (24 atoms, 32 k-points, further k-points of its own for the field's response): 80 s on 16 vCPUs (AMD EPYC).", "pydefect, finite-size charge corrections, 17 runs: 2 to 4 s each on 4 vCPUs, summing to 50 s.", "Its runs, timed or not, include those on the perfect crystal, and any on an element, but not those behind its hull of competing phases."]}}